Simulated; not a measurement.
{"formula": "HfIrSb", "space_group": "F-43m", "property": "quasiparticle band gap", "method": {"name": "G₀W₀ from r²SCAN, without phonons or spin–orbit coupling, but for the values that name the coupling", "program": "dft", "known_error": "In our tests on nine compounds of Fe, Co, Ni, Ru or Pt without moments, whose gaps are under 3 eV, G₀W₀ from r²SCAN missed the measured gap by 0.25 eV on average, and was usually too wide."}, "notes": ["For the gap with spin–orbit coupling, each band edge is moved as the coupling moves it in r²SCAN.", "The DFT code gives the quasiparticle levels, and our own scripts extrapolate them in plane waves and k-points and interpolate them onto a denser mesh of k-points."], "values": {"band_gap_eV": 1.51, "gap_type": "direct", "valence_top_at": "Γ", "conduction_bottom_at": "Γ", "least_direct_gap_eV": 1.51, "numerical_error_eV": 0.05, "quasiparticle_weight_at_valence_top": 0.79, "quasiparticle_weight_at_conduction_bottom": 0.81, "gap_between_the_same_states_in_r²SCAN_eV": 1.32, "gap_between_the_same_states_with_bare_exchange_eV": 6.1, "band_gap_with_spin_orbit_eV": 1.37, "least_direct_gap_with_spin_orbit_eV": 1.37}, "structure": {"cell": {"a": 6.299}, "sites": [["Hf", "4a", 0, 0, 0], ["Ir", "4c", 0.25, 0.25, 0.25], ["Sb", "4b", 0.5, 0.5, 0.5]], "relaxed_in": "r²SCAN", "starting_structure": "a calculated one from the Open Quantum Materials Database"}, "ground_state": {"method": "r²SCAN", "program": "dft", "energy_above_hull_meV_per_atom": 0, "band_gap_eV": 1.32, "band_gap_with_spin_orbit_eV": 1.17, "magnetic_order": "none"}, "notes_on_the_results": {"notes": ["On 216 k-points, with the screening and the empty bands cut off at 100 eV, G₀W₀'s gap is an unconverged 1.60 eV. Extrapolating the mesh, from 128 and 216 points, changes that by 0.00 eV. Extrapolating the basis, by runs with harder PAW files and cutoffs of up to 600 eV on a coarser mesh, changes it by −0.09 eV. The numerical error is about ±0.05 eV, mostly from the basis."]}, "run_times": {"this_property": ["G₀W₀@r²SCAN quasiparticle energies with their ground state, 5 runs (3 atoms): from 6 s (2×2×2 k-mesh, 171 bands, 100 eV screening cutoff) to 22 s (2×2×2 k-mesh, 1,174 bands, 400 eV screening cutoff) on 4 vCPUs (Intel Xeon), summing to 70 s.", "G₀W₀@r²SCAN quasiparticle energies with their ground state (3 atoms, 2×2×2 k-mesh, 2,124 bands, 600 eV screening cutoff): 14 s on 16 vCPUs (AMD EPYC).", "r²SCAN single point with band energies, 2 runs (3 atoms, 5×5×5 k-mesh): 4 s (bands at 1 k-point) and 5 s (bands at 20 k-points) on 4 vCPUs (Intel Xeon).", "r²SCAN+SOC single point with band energies (3 atoms, 5×5×5 k-mesh, with a search for the band edges over many further k-points): 8 s on 4 vCPUs (Intel Xeon).", "Together these used 9.5 vCPU-minutes."]}}